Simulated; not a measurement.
{"formula": "ZnTe", "space_group": "F-43m", "property": "the elastic constants, and the bulk, shear and Young's moduli, in HSE06", "method": {"name": "small strains in HSE06, starting from the crystal as relaxed in HSE06", "program": "dft", "run_in": "HSE06", "as_run": ["The DFT code strained the relaxed crystal in HSE06. Its stresses are corrected for a coarse k-mesh by runs of r²SCAN."], "in_general": "The crystal is relaxed in HSE06, with D3 dispersion if its ground state is in HSE06+D3 or has layers, chains or molecules, and strained slightly along each independent direction, in its magnetic order. Each cell's atoms are relaxed on a coarse k-mesh, and r²SCAN's change of stress on a fine one corrects for that, except in magnetic, correlated or nearly gapless insulators. The moduli are Hill's means at 0 K. The DFT code relaxes the crystal and each strained cell's atoms, and gives the stresses. Our own scripts combine them and fit the constants."}, "notes": ["The DFT code strained the relaxed crystal in HSE06. Its stresses are corrected for a coarse k-mesh by runs of r²SCAN."], "structure": {"cell": {"a": 6.15}, "sites": [["Zn", "4a", 0, 0, 0], ["Te", "4c", 0.25, 0.25, 0.25]], "relaxed_in": "HSE06", "starting_structure": "a measured one from the Crystallography Open Database"}, "values": {"bulk_modulus_in_HSE06_in_GPa": 47, "shear_modulus_in_HSE06_in_GPa": 24, "Young's_modulus_in_HSE06_in_GPa": 62}, "notes_on_the_results": {"notes": ["Elastic constants in GPa (atoms relaxed under strains of about 1%): C₁₁ = 68.6, C₁₂ = 36.5, C₄₄ = 32.1.", "A polycrystal, by Hill's mean: bulk modulus 47.2 GPa, shear modulus 24.3 GPa, Young's modulus 62.2 GPa, Poisson's ratio 0.28.", "Held at the hybrid's lattice and not its own, and with its atoms relaxed, r²SCAN gives a bulk modulus of 45.9 GPa and a shear modulus of 24.9 GPa."]}, "run_times": {"this_calculation": ["r²SCAN relaxation in a fixed cell for the elastic constants, 3 runs (2 atoms, 7×7×7 k-mesh): from 2 s (1 step) to 8 s (3 steps) on 4 vCPUs (Intel Xeon), summing to 18 s.", "HSE06 relaxation in a fixed cell for the elastic constants, 2 runs (2 atoms, 5×5×5 k-mesh, 2 steps): 12 to 24 s each on 16 vCPUs (Intel Xeon).", "r²SCAN single point for the elastic constants, 4 runs (2 atoms): from 2 s to 5 s (both of those: 5×5×5 k-mesh) on 4 vCPUs (Intel Xeon), summing to 15 s.", "Together these used 12 vCPU-minutes."]}}